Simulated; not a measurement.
{"series": "Guests put into the same voids of amorphous Ni₆₀Nb₄₀, in which only the guest changes", "guest": "In", "host": "amorphous Ni₆₀Nb₄₀", "what": "One extra In atom, put in turn into each cell's roomiest void and the roomiest that lies 4.5 Å or more from that, and the lowest way that was found out of the place in which it comes to rest. That can be the site of a host atom, which it has pushed away. These are single hops, often uphill or with neighbours moving too, and not a path across the film.", "method": "Plane-wave PAW DFT in our DFT code, in neutral cells at the host's own lattice, with a Gaussian smearing of 0.1 eV and no vibrational terms. r²SCAN relaxed the atoms to about 0.025 eV/Å, and ran climbing-image elastic bands to 0.06, at the one k-point (¼, ¼, ¼) and without the program's default test that a top has only one unstable direction. Its energies are single points with a search for lower electronic states, on a shifted 2×2×2 mesh, with a smooth cutoff centred on 510 eV, and are extrapolated to no smearing. PBEsol and RPBE have the same structures, scaled to the host's volume in that functional, with no relaxation or search of their own, so a very low barrier can come out negative. They start from r²SCAN's state, or for a foreign guest from V to Ni afresh, with a moment on it.", "search": "The learned potential PET-MAD-S 1.6 let the guest fall, up to six times, to any lower state that it found within 2 Å or behind a barrier under 0.3 eV. It then pulled it in up to 16 directions until it rested in a well 2 Å or more away, and relaxed up to six of those paths. r²SCAN ran up to four of the lowest. From r²SCAN's start, another learned potential then made bands to up to 32 points around the guest, and r²SCAN ran up to three of the lowest. Where r²SCAN met a lower start, both searches proposed again from there, for up to six rounds in all. r²SCAN's lowest band from the last start that moves the guest 1.8 Å or more is given, with any that ends in a well preferred.", "definitions": "The solution energy is the cell's with the guest, less the host's and that of an atom of the guest's element. Where the host relaxed to a lower state once the guest was taken out, that state is the reference (host_settled_by_eV). The barrier is the path's top over its start, and the top over the element is the sum of those two. Any settling of the glass along the path counts in its top and end. An element's reference is its crystal, relaxed in each functional: body-centred tetragonal In. A rate is (kT/h) exp(−barrier/kT), with that prefactor assumed, for a guest that is already at the start. It ignores the hop back, and so is no rate of diffusion. Neighbours lie within 0.45 Å of the sum of the two covalent radii. Charges and volumes are Bader's, and are null where the program warned of unstable basins at or beside the guest, and for Be, whose charges proved erratic. Moments are Hirshfeld's, and in a host that is otherwise no magnet a small one on the cell alone may be an artefact. atoms_near lists those within 3.6 Å of the guest, by their x, y and z from it in Å. band is at the one k-point, and gives each image's distance of the guest from its start in Å, and its energy in eV. Of the other bands, an unfinished one was usually stopped as too high, so its top is no saddle, and one to no well ends under 0.05 eV below its top. band's_warnings are the program's own codes. estimated_change_at_a_relaxed_volume_eV comes from the pressures and the bulk modulus, and isn't included in any value.", "lab_check": "This missed its check. In 16 scored cases in glasses of metals alone, the main method's mean barrier was on average 48% from the measured activation energy of diffusion (Hahn et al., 1987; Dörner and Mehrer, 1991; Sharma et al., 1994; Faupel et al., 2003; Rigoni et al., 2024), and too low in all, where our mark was 20%. So these single hops' barriers and rates shouldn't be taken for those of long-range diffusion. Changes between guests in one glass were off by a mean of 0.18 eV, or 65% of their measured size, and 8 of the 8 over 0.3 eV had the right sign. Ag's mean barrier in CuZr was 32% over a doubtful measurement that we had set aside beforehand. No solution energy was checked.", "known_errors": "Sites differ, so in nitrides and carbides a case's mean solution energy has a standard error of about 0.24 eV (34% of its typical size), and its mean barrier one of 0.23 eV (18%). In other hosts those are 0.16 eV (26%) and 0.18 eV (16%). A missed path leaves a barrier too high, and a missed site leaves a solution energy too high and usually its barrier too low. A settling of the glass that no run exposed counts as binding, and leaves a solution energy too low. The later rounds of the search lowered the first round's top by over 0.1 eV in 161 of 791 voids. In 5% of hops the motion across the top is chiefly the host's, so the barrier of the guest's own step may differ. In 15 cases, a search twice as hard from another seed moved 90 solution energies by a mean of 0.24 eV (31% of their mean size): 22 down and 14 up by over 0.1 eV, and at worst by 2.0. It moved 88 barriers by a mean of 0.29 eV (22% of their mean size): 22 down and 24 up by over 0.1 eV, and at worst by 2.5. It moved those 15 cases' mean barriers by a mean of 0.16 eV (12% of their mean size). Going from the one k-point to the mesh moved 1309 barriers of voids and vacancies by a mean of 0.05 eV (5% of their mean size), and a 3×3×3 mesh then moved 16 voids' barriers by a mean of 0.02 eV (1% of their mean size). VASP's r²SCAN, on the same structures, differed from 23 barriers by a mean of 0.005 eV (0.5% of their mean size). The test of a top's order left 13 voids' barriers unchanged, 12 of them in metallic glasses. Three more, in trial cells of nitrides, gave no comparison, as the repeat found a lower start. No larger cell was tried.", "the_host": {"cells": "3 periodic cells with no surface, chosen from four or five for a low energy and no strong Bragg peak, though so small a cell can be partly ordered or demixed. Learned potentials quenched them from the melt (NEP89, under 1 GPa, at about 1, 2 and 6 K/ps). The learned PET-MAD-S 1.6 annealed each briefly and kept whichever of 580 or more local disturbances, swaps of unlike atoms among them, lowered it, and r²SCAN relaxed it to about zero stress. Such a glass can still settle further, and a deposited film can be more porous, less pure or crystalline.", "atoms_in_a_cell": {"Nb": 40, "Ni": 60}, "in_r²SCAN_without_spin": {"density_g_cm3": 8.9, "one_cell's_rough_bulk_modulus_GPa": 210, "states_at_the_Fermi_level_per_eV_and_atom": 0.9, "mean_Bader_charges_e": {"Nb": 0.94, "Ni": -0.62}}}, "over_the_voids": {"solution_energy_eV": {"count": 6, "mean": {"r²SCAN": 1.1, "PBEsol": 1.12, "RPBE": 1.17}, "r²SCAN's_range": [0.14, 2.39], "r²SCAN's_standard_error": 0.31, "methods'_agreement_beyond_0.05_eV": {"on_each_member's_sign": {"agree": 6, "disagree": 0}, "on_each_pair's_order": {"agree": 14, "disagree": 0, "too_close_to_tell": 1}}}, "barrier_eV": {"count": 6, "mean": {"r²SCAN": 1.47, "PBEsol": 1.48, "RPBE": 1.35}, "r²SCAN's_range": [0.49, 2.06], "r²SCAN's_standard_error": 0.23, "methods'_agreement_beyond_0.05_eV": {"on_each_member's_sign": {"agree": 6, "disagree": 0}, "on_each_pair's_order": {"agree": 14, "disagree": 0, "too_close_to_tell": 1}}}, "top_over_the_element_eV": {"count": 6, "mean": {"r²SCAN": 2.56, "PBEsol": 2.6, "RPBE": 2.52}, "r²SCAN's_range": [2.06, 3.08], "r²SCAN's_standard_error": 0.18, "methods'_agreement_beyond_0.05_eV": {"on_each_member's_sign": {"agree": 6, "disagree": 0}, "on_each_pair's_order": {"agree": 13, "disagree": 0, "too_close_to_tell": 2}}}}, "voids": [{"cell": 1, "took_the_site_of_a_host_atom": "Nb", "solution_energy_eV": {"r²SCAN": 1.02, "PBEsol": 1.07, "RPBE": 1.16}, "barrier_eV": {"r²SCAN": 2.06, "PBEsol": 2.04, "RPBE": 1.84}, "top_over_the_element_eV": {"r²SCAN": 3.08, "PBEsol": 3.12, "RPBE": 3.0}, "end_over_start_eV": {"r²SCAN": 1.78, "PBEsol": 1.8, "RPBE": 1.57}, "log10_of_the_hop's_rate_per_s": {"100 °C": {"r²SCAN": -15.0, "PBEsol": -14.7, "RPBE": -11.9, "spread": 3.1}, "400 °C": {"r²SCAN": -2.3, "PBEsol": -2.2, "RPBE": -0.6, "spread": 1.7}}, "in_r²SCAN": {"start's_distance_from_the_void_Å": 4.0, "at_the_start": {"neighbours": {"Nb": {"count": 5, "shortest_Å": 3.01, "mean_Å": 3.09}, "Ni": {"count": 8, "shortest_Å": 2.41, "mean_Å": 2.65}}, "charge_e": 0.27, "volume_Å³": 16.1, "moment_μB": 0.0, "atoms_near": "Ni 0.08 1.87 1.53; Ni -0.08 -2.23 -1.12; Ni 0.50 2.43 -0.97; Ni -2.41 -1.07 -0.50; Ni -1.87 1.51 -1.21; Ni 2.00 -1.82 0.37; Ni -2.40 0.90 0.98; Ni -0.82 -0.45 2.62; Nb -0.51 0.36 -2.95; Nb 2.08 -1.10 -1.90; Nb 1.72 -0.29 2.49; Nb -0.23 -2.68 1.48; Ni 1.98 1.19 -2.25; Nb 3.22 0.75 0.21"}, "host_atoms_displaced_over_1_Å_at_the_start": {"Nb": 1, "Ni": 1}, "rise_in_the_cell's_pressure_on_insertion_GPa": 3.41, "estimated_change_at_a_relaxed_volume_eV": {"solution_energy": -0.23, "barrier": -0.1}, "at_the_top": {"neighbours": {"Nb": {"count": 3, "shortest_Å": 2.75, "mean_Å": 2.82}, "Ni": {"count": 6, "shortest_Å": 2.41, "mean_Å": 2.54}}, "charge_e": 0.1, "volume_Å³": 16.8, "moment_μB": 0.0, "atoms_near": "Ni 0.53 1.03 -2.11; Ni 0.86 -2.15 0.78; Ni -1.94 -0.85 1.35; Ni -0.91 2.28 -0.59; Ni -1.30 -2.24 -0.62; Ni -1.26 1.49 1.85; Nb 2.50 0.51 1.02; Nb -1.97 0.08 -1.99; Nb 0.48 -0.46 2.83; Ni 1.64 2.72 -0.63; Ni -0.70 -1.72 -2.92; Ni 0.94 2.02 2.79"}, "moving_most_across_the_top": "Ni, 4.3 Å from the guest", "at_the_end": {"neighbours": {"Nb": {"count": 6, "shortest_Å": 2.8, "mean_Å": 3.05}, "Ni": {"count": 6, "shortest_Å": 2.43, "mean_Å": 2.69}}, "charge_e": 0.04, "volume_Å³": 17.7, "moment_μB": 0.0}, "jump_Å": 1.96, "neighbours_left_behind": 5, "other_atoms_that_moved_over_1_Å": ["Nb 2.2", "Ni 2.1", "Ni 2.0", "Nb 2.0", "Ni 1.1"], "band": [[0.0, 0.0], [0.3, 0.56], [0.3, 1.67], [0.4, 1.59], [0.5, 1.14], [0.6, 0.91], [0.8, 1.28], [1.0, 1.6], [1.4, 2.01], [1.7, 1.91], [2.0, 1.78]], "other_bands'_tops_eV": ["3.18 (unfinished)", "3.93 (unfinished)"], "moved_with_spin": false, "rise_in_the_cell's_pressure_from_start_to_top_GPa": 0.7}}, {"cell": 1, "solution_energy_eV": {"r²SCAN": 0.62, "PBEsol": 0.68, "RPBE": 0.89}, "barrier_eV": {"r²SCAN": 1.63, "PBEsol": 1.55, "RPBE": 1.36}, "top_over_the_element_eV": {"r²SCAN": 2.25, "PBEsol": 2.23, "RPBE": 2.24}, "end_over_start_eV": {"r²SCAN": 1.48, "PBEsol": 1.4, "RPBE": 1.19}, "log10_of_the_hop's_rate_per_s": {"100 °C": {"r²SCAN": -9.1, "PBEsol": -8.1, "RPBE": -5.4, "spread": 3.7}, "400 °C": {"r²SCAN": 1.0, "PBEsol": 1.5, "RPBE": 3.0, "spread": 2.0}}, "in_r²SCAN": {"start's_distance_from_the_void_Å": 0.5, "at_the_start": {"neighbours": {"Nb": {"count": 6, "shortest_Å": 2.82, "mean_Å": 3.03}, "Ni": {"count": 6, "shortest_Å": 2.37, "mean_Å": 2.47}}, "charge_e": 0.02, "volume_Å³": 15.7, "moment_μB": 0.0, "atoms_near": "Ni -1.44 1.14 1.50; Ni 0.38 -2.31 0.47; Ni 1.65 0.88 -1.56; Ni 1.34 1.73 1.17; Ni -0.92 0.45 -2.26; Ni 0.50 -1.66 -2.01; Nb -2.49 -1.21 -0.56; Nb -0.09 2.81 -0.77; Nb 2.64 -1.24 -0.22; Nb 1.42 -0.73 2.51; Nb -1.73 -1.34 2.31; Nb -2.67 1.93 -0.68"}, "host_atoms_displaced_over_1_Å_at_the_start": {}, "rise_in_the_cell's_pressure_on_insertion_GPa": 3.16, "estimated_change_at_a_relaxed_volume_eV": {"solution_energy": -0.2, "barrier": -0.05}, "at_the_top": {"neighbours": {"Nb": {"count": 5, "shortest_Å": 2.68, "mean_Å": 3.0}, "Ni": {"count": 6, "shortest_Å": 2.35, "mean_Å": 2.66}}, "charge_e": 0.17, "volume_Å³": 16.5, "moment_μB": 0.0}, "moving_most_across_the_top": "the guest", "at_the_end": {"neighbours": {"Nb": {"count": 5, "shortest_Å": 2.62, "mean_Å": 3.0}, "Ni": {"count": 7, "shortest_Å": 2.41, "mean_Å": 2.65}}, "charge_e": 0.15, "volume_Å³": 16.2, "moment_μB": 0.0}, "jump_Å": 2.11, "neighbours_left_behind": 6, "other_atoms_that_moved_over_1_Å": ["Nb 1.2", "Ni 1.0"], "band": [[0.0, 0.0], [0.1, 0.11], [0.4, 0.35], [0.7, 0.82], [1.1, 1.31], [1.5, 1.51], [1.9, 1.41], [2.1, 1.37]], "other_bands'_tops_eV": ["1.51", "1.53", "1.80", "1.77 (unfinished)", "1.80 (unfinished)"], "moved_with_spin": false, "rise_in_the_cell's_pressure_from_start_to_top_GPa": 0.36}}, {"cell": 2, "took_the_site_of_a_host_atom": "Nb", "solution_energy_eV": {"r²SCAN": 1.44, "PBEsol": 1.44, "RPBE": 1.45}, "barrier_eV": {"r²SCAN": 1.42, "PBEsol": 1.5, "RPBE": 1.4}, "top_over_the_element_eV": {"r²SCAN": 2.86, "PBEsol": 2.94, "RPBE": 2.84}, "end_over_start_eV": {"r²SCAN": 0.81, "PBEsol": 0.8, "RPBE": 0.77}, "log10_of_the_hop's_rate_per_s": {"100 °C": {"r²SCAN": -6.3, "PBEsol": -7.4, "RPBE": -6.0, "spread": 1.4}, "400 °C": {"r²SCAN": 2.5, "PBEsol": 1.9, "RPBE": 2.7, "spread": 0.8}}, "in_r²SCAN": {"start's_distance_from_the_void_Å": 1.5, "at_the_start": {"neighbours": {"Nb": {"count": 6, "shortest_Å": 2.73, "mean_Å": 2.83}, "Ni": {"count": 6, "shortest_Å": 2.54, "mean_Å": 2.69}}, "charge_e": -0.17, "volume_Å³": 16.8, "moment_μB": 0.0, "atoms_near": "Ni -1.82 -0.67 -1.64; Ni -2.05 -1.34 0.79; Ni 2.37 -0.21 -1.20; Ni -0.08 2.37 1.35; Nb 2.22 0.50 1.50; Nb -2.25 1.62 -0.06; Ni 2.03 -1.77 0.66; Nb 0.02 -2.74 -0.64; Nb 1.14 2.39 -1.01; Ni -1.43 0.53 2.43; Nb -0.03 -1.56 2.45; Nb 0.35 -0.10 -2.91; Ni -1.31 1.65 -2.58"}, "host_atoms_displaced_over_1_Å_at_the_start": {"Nb": 1, "Ni": 1}, "rise_in_the_cell's_pressure_on_insertion_GPa": 3.27, "estimated_change_at_a_relaxed_volume_eV": {"solution_energy": -0.22, "barrier": -0.1}, "at_the_top": {"neighbours": {"Nb": {"count": 6, "shortest_Å": 2.69, "mean_Å": 2.98}, "Ni": {"count": 6, "shortest_Å": 2.41, "mean_Å": 2.72}}, "charge_e": -0.03, "volume_Å³": 17.5, "moment_μB": 0.0, "atoms_near": "Ni -2.07 -0.35 1.17; Ni -1.71 0.41 -1.65; Ni 2.31 -0.87 0.72; Nb 1.73 1.69 1.18; Nb 1.17 -1.92 -1.53; Ni 2.55 0.63 -1.15; Nb -1.85 2.35 0.11; Nb 0.73 -0.54 2.87; Ni -2.24 -1.86 -0.78; Nb 0.58 0.94 -2.85; Ni -0.96 1.46 2.52; Ni -0.87 -1.42 -2.85; Nb -1.29 -2.76 1.53; Ni 1.18 -2.77 1.81"}, "moving_most_across_the_top": "the guest", "at_the_end": {"neighbours": {"Nb": {"count": 5, "shortest_Å": 2.61, "mean_Å": 2.93}, "Ni": {"count": 8, "shortest_Å": 2.47, "mean_Å": 2.68}}, "charge_e": 0.06, "volume_Å³": 15.9, "moment_μB": 0.0}, "jump_Å": 2.68, "neighbours_left_behind": 6, "other_atoms_that_moved_over_1_Å": ["Nb 2.0", "Nb 2.0", "Ni 1.8", "Ni 1.5"], "band": [[0.0, 0.0], [0.0, 0.19], [0.2, 0.27], [0.3, 0.59], [0.6, 1.08], [1.0], [1.5, 1.21], [1.9, 1.17], [2.4, 0.83], [2.7, 0.73]], "other_bands'_tops_eV": ["1.40", "1.45", "1.45", "1.40 (unfinished)", "2.02 (unfinished)"], "moved_with_spin": false, "rise_in_the_cell's_pressure_from_start_to_top_GPa": 0.66}}, {"cell": 2, "took_the_site_of_a_host_atom": "Nb", "solution_energy_eV": {"r²SCAN": 2.39, "PBEsol": 2.32, "RPBE": 2.21}, "barrier_eV": {"r²SCAN": 0.49, "PBEsol": 0.69, "RPBE": 0.63}, "top_over_the_element_eV": {"r²SCAN": 2.89, "PBEsol": 3.01, "RPBE": 2.84}, "end_over_start_eV": {"r²SCAN": -0.17, "PBEsol": -0.02, "RPBE": 0.01}, "log10_of_the_hop's_rate_per_s": {"100 °C": {"r²SCAN": 6.2, "PBEsol": 3.5, "RPBE": 4.4, "spread": 2.7}, "400 °C": {"r²SCAN": 9.5, "PBEsol": 8.0, "RPBE": 8.5, "spread": 1.5}}, "in_r²SCAN": {"start's_distance_from_the_void_Å": 1.4, "at_the_start": {"neighbours": {"Nb": {"count": 5, "shortest_Å": 2.8, "mean_Å": 2.95}, "Ni": {"count": 5, "shortest_Å": 2.48, "mean_Å": 2.63}}, "charge_e": 0.05, "volume_Å³": 17.6, "moment_μB": 0.0, "atoms_near": "Ni 0.53 2.21 1.00; Ni 1.22 -2.21 0.34; Ni -2.02 1.16 -1.21; Ni 0.27 -0.85 2.59; Ni -1.46 -2.30 -0.43; Nb -2.01 -0.96 1.70; Nb 0.54 -1.71 -2.23; Nb 0.38 2.39 -1.55; Nb 2.74 0.96 -0.70; Nb 2.68 -0.40 1.71; Ni -2.08 -0.96 -2.41; Ni 2.96 -1.35 -1.05; Ni -3.36 -0.68 -0.42; Ni -0.68 0.71 -3.32; Ni 1.73 0.44 -3.00; Ni -1.58 3.18 -0.01; Nb -1.68 2.04 2.40"}, "host_atoms_displaced_over_1_Å_at_the_start": {"Nb": 1, "Ni": 1}, "rise_in_the_cell's_pressure_on_insertion_GPa": 3.53, "estimated_change_at_a_relaxed_volume_eV": {"solution_energy": -0.25, "barrier": -0.1}, "at_the_top": {"neighbours": {"Nb": {"count": 4, "shortest_Å": 2.67, "mean_Å": 2.76}, "Ni": {"count": 7, "shortest_Å": 2.49, "mean_Å": 2.64}}, "charge_e": -0.03, "volume_Å³": 16.3, "moment_μB": 0.0, "atoms_near": "Ni -1.98 1.49 -0.24; Ni 1.02 -1.82 1.59; Ni -1.38 -2.14 0.67; Ni 1.66 0.52 -2.01; Nb 1.00 -2.25 -1.03; Ni -2.13 -0.80 -1.41; Ni -0.76 0.87 -2.44; Nb 0.45 2.59 -0.61; Ni 0.47 1.94 1.85; Nb -1.07 -0.32 2.49; Nb 2.81 0.80 0.26; Ni -3.16 -0.39 0.75; Ni -0.47 -1.50 -3.03; Ni 3.06 -1.64 0.40"}, "moving_most_across_the_top": "Nb, 2.7 Å from the guest", "at_the_end": {"neighbours": {"Nb": {"count": 5, "shortest_Å": 2.78, "mean_Å": 3.1}, "Ni": {"count": 10, "shortest_Å": 2.5, "mean_Å": 2.76}}, "charge_e": 0.27, "volume_Å³": 16.2, "moment_μB": 0.0}, "jump_Å": 2.52, "neighbours_left_behind": 4, "other_atoms_that_moved_over_1_Å": ["Nb 2.3", "Nb 2.2", "Ni 1.7", "Ni 1.2", "Ni 1.1"], "band": [[0.0, 0.0], [0.1, 0.09], [0.5, 0.38], [0.8, 0.53], [1.0], [1.3, 0.46], [1.6, 0.43], [1.9, 0.1], [2.2, -0.09], [2.5, -0.15], [2.5, -0.19]], "other_bands'_tops_eV": ["0.61", "0.79", "0.79", "0.98 (unfinished)", "1.18 (unfinished)"], "moved_with_spin": false, "rise_in_the_cell's_pressure_from_start_to_top_GPa": 0.64}}, {"cell": 3, "took_the_site_of_a_host_atom": "Nb", "solution_energy_eV": {"r²SCAN": 0.14, "PBEsol": 0.13, "RPBE": 0.18}, "barrier_eV": {"r²SCAN": 1.92, "PBEsol": 1.87, "RPBE": 1.78}, "top_over_the_element_eV": {"r²SCAN": 2.06, "PBEsol": 1.99, "RPBE": 1.96}, "end_over_start_eV": {"r²SCAN": 1.52, "PBEsol": 1.51, "RPBE": 1.53}, "log10_of_the_hop's_rate_per_s": {"100 °C": {"r²SCAN": -13.0, "PBEsol": -12.3, "RPBE": -11.1, "spread": 1.9}, "400 °C": {"r²SCAN": -1.2, "PBEsol": -0.8, "RPBE": -0.2, "spread": 1.0}}, "in_r²SCAN": {"start's_distance_from_the_void_Å": 2.0, "at_the_start": {"neighbours": {"Nb": {"count": 4, "shortest_Å": 3.04, "mean_Å": 3.1}, "Ni": {"count": 8, "shortest_Å": 2.55, "mean_Å": 2.8}}, "charge_e": 0.35, "volume_Å³": 17.6, "moment_μB": 0.0}, "host_atoms_displaced_over_1_Å_at_the_start": {"Nb": 1, "Ni": 3}, "rise_in_the_cell's_pressure_on_insertion_GPa": 3.28, "estimated_change_at_a_relaxed_volume_eV": {"solution_energy": -0.22, "barrier": -0.01}, "at_the_top": {"neighbours": {"Nb": {"count": 4, "shortest_Å": 2.74, "mean_Å": 2.92}, "Ni": {"count": 8, "shortest_Å": 2.42, "mean_Å": 2.71}}, "charge_e": 0.13, "volume_Å³": 16.7, "moment_μB": 0.0, "atoms_near": "Ni -0.42 -2.38 0.17; Ni 2.48 0.18 -0.54; Ni 0.31 0.44 2.49; Ni -1.95 -0.59 -1.63; Ni 0.80 1.85 -1.67; Nb 0.12 2.70 0.48; Ni -1.74 2.01 -1.00; Nb -2.05 -0.85 1.82; Nb 0.92 -0.55 -2.68; Ni 2.21 1.50 1.41; Ni 2.35 -1.02 1.75; Nb 1.91 -2.49 -0.56; Ni -3.20 0.52 0.05"}, "moving_most_across_the_top": "Ni, 2.4 Å from the guest", "at_the_end": {"neighbours": {"Nb": {"count": 7, "shortest_Å": 2.8, "mean_Å": 3.07}, "Ni": {"count": 4, "shortest_Å": 2.43, "mean_Å": 2.51}}, "charge_e": -0.16, "volume_Å³": 18.5, "moment_μB": 0.0}, "jump_Å": 2.8, "neighbours_left_behind": 9, "other_atoms_that_moved_over_1_Å": ["Ni 3.0", "Ni 2.3", "Nb 1.6", "Ni 1.4", "Ni 1.1", "Nb 1.1"], "band": [[0.0, 0.0], [0.4, 0.08], [0.4, 0.19], [0.8, 0.78], [0.8, 1.45], [1.0, 1.1], [1.3, 1.05], [1.7, 1.89], [2.0, 1.83], [2.7, 1.7], [2.8, 1.47]], "other_bands'_tops_eV": ["1.93", "2.51 (unfinished)", "2.88 (unfinished)", "3.02 (unfinished)"], "proposed_paths_that_gave_no_band": 1, "moved_with_spin": false, "rise_in_the_cell's_pressure_from_start_to_top_GPa": 0.1}}, {"cell": 3, "took_the_site_of_a_host_atom": "Ni", "solution_energy_eV": {"r²SCAN": 0.97, "PBEsol": 1.08, "RPBE": 1.16}, "barrier_eV": {"r²SCAN": 1.28, "PBEsol": 1.2, "RPBE": 1.09}, "top_over_the_element_eV": {"r²SCAN": 2.25, "PBEsol": 2.29, "RPBE": 2.25}, "end_over_start_eV": {"r²SCAN": 1.2, "PBEsol": 1.11, "RPBE": 1.02}, "log10_of_the_hop's_rate_per_s": {"100 °C": {"r²SCAN": -4.4, "PBEsol": -3.3, "RPBE": -1.9, "spread": 2.5}, "400 °C": {"r²SCAN": 3.6, "PBEsol": 4.1, "RPBE": 5.0, "spread": 1.4}}, "in_r²SCAN": {"start's_distance_from_the_void_Å": 1.5, "at_the_start": {"neighbours": {"Nb": {"count": 6, "shortest_Å": 2.81, "mean_Å": 2.99}, "Ni": {"count": 6, "shortest_Å": 2.46, "mean_Å": 2.68}}, "charge_e": 0.01, "volume_Å³": 17.2, "moment_μB": 0.0}, "host_atoms_displaced_over_1_Å_at_the_start": {"Ni": 1}, "rise_in_the_cell's_pressure_on_insertion_GPa": 3.4, "estimated_change_at_a_relaxed_volume_eV": {"solution_energy": -0.24, "barrier": -0.03}, "at_the_top": {"neighbours": {"Nb": {"count": 6, "shortest_Å": 2.87, "mean_Å": 3.04}, "Ni": {"count": 6, "shortest_Å": 2.53, "mean_Å": 2.67}}, "charge_e": 0.13, "volume_Å³": 17.2, "moment_μB": 0.0, "atoms_near": "Ni 1.34 1.48 1.56; Ni -1.31 -1.35 1.76; Ni 2.07 1.41 -0.90; Ni 0.77 -2.37 1.14; Ni -1.24 -2.38 -0.56; Ni -2.02 1.77 0.67; Nb 1.05 -2.27 -1.40; Nb -0.37 2.65 -1.03; Nb -2.92 -0.58 -0.12; Nb 2.89 -0.64 0.90; Nb -1.51 -0.20 -2.70; Ni 0.78 0.99 -2.97; Nb 0.69 -0.55 3.19; Ni -1.25 0.90 2.95; Nb 2.69 -0.69 -2.28"}, "moving_most_across_the_top": "Ni, 7.1 Å from the guest", "at_the_end": {"neighbours": {"Nb": {"count": 7, "shortest_Å": 2.87, "mean_Å": 3.1}, "Ni": {"count": 6, "shortest_Å": 2.54, "mean_Å": 2.69}}, "charge_e": 0.13, "volume_Å³": 17.2, "moment_μB": 0.0}, "jump_Å": 2.05, "neighbours_left_behind": 5, "other_atoms_that_moved_over_1_Å": ["Nb 2.0", "Ni 1.5", "Nb 1.3", "Ni 1.3", "Ni 1.0"], "band": [[0.0, 0.0], [0.2, 0.1], [0.5, 0.33], [0.8, 0.41], [1.0, 0.77], [1.4, 1.1], [1.6, 1.17], [1.7, 1.14], [2.0, 1.2], [2.0, 1.11]], "other_bands'_tops_eV": ["1.20", "1.75 (unfinished)", "2.64 (unfinished)", "2.88 (unfinished)"], "proposed_paths_that_gave_no_band": 1, "moved_with_spin": false, "rise_in_the_cell's_pressure_from_start_to_top_GPa": 0.24}}], "run_times": ["a search for paths on the learned potential PET-MAD-S 1.6 (101 atoms): 3,709 s on 16 vCPUs (AMD EPYC).", "r²SCAN relaxations and elastic bands in our DFT code, for a guest in a void, 12 runs (101 atoms): 29 to 101 s each on one H100.", "searches for saddles and their ends with a learned potential, and not DFT, 6 runs (101 atoms): 47 to 94 s each on one shared H100.", "searches for lower electronic states, and single points in r²SCAN, PBEsol and RPBE, in our DFT code, 6 runs (101 atoms): 111 to 124 s each on one H100.", "r²SCAN relaxation of an element's crystal in our DFT code (1 atoms): 19 s on 8 vCPUs (AMD EPYC).", "PBEsol relaxation of an element's crystal in our DFT code (1 atoms): 16 s on 8 vCPUs (AMD EPYC).", "RPBE relaxation of an element's crystal in our DFT code (1 atoms): 20 s on 8 vCPUs (AMD EPYC).", "searches for lower electronic states, and single points in r²SCAN, PBEsol and RPBE, in our DFT code, 3 runs (100 atoms): 40 to 52 s each on one H200."]}